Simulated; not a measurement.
{"formula": "Sc2RhAl3", "space_group": "P6_3/mmc", "property": "Bader charges", "method": {"name": "r²SCAN, with Bader's analysis of the density", "program": "our DFT code", "known_error": "In our tests on over 100 crystals, our DFT code's and VASP's mean charges of an element differed by 0.01 e in the median, and by about 0.3 e at most, in perchlorates, where our DFT code's match a calculation with all the electrons."}, "notes": ["A Bader charge is not an oxidation state: in a salt it's usually smaller, and in an alloy it also counts how the atoms share the space.", "Our own script averages the atoms' charges, and gives any maximum of the density on a bond between two like atoms of a non-metal or metalloid to those atoms.", "Electrons between the atoms, as in an electride, count as an atom's unless the density has a maximum there."], "caution": "The crystal's structure or ground state is in some doubt; see the notes after the results.", "values": {"mean_charges_e": {"Sc": 1.47, "Rh": -3.74, "Al": 0.27}, "mean_basin_volumes_Å3": {"Sc": 12.1, "Rh": 33.1, "Al": 15.2}}, "structure": {"cell": {"a": 5.311, "c": 8.417}, "sites": [["Sc", "4f", "1/3", "2/3", 0.0571], ["Rh", "2a", 0, 0, 0], ["Al", "6h", 0.8338, 0.6676, 0.25]], "relaxed_in": "r²SCAN", "starting_structure": "a calculated one from the Open Quantum Materials Database"}, "ground_state": {"method": "r²SCAN", "program": "our DFT code", "energy_above_hull_meV_per_atom": 0, "magnetic_order": "ferromagnetic"}, "notes_on_the_results": {"notes": ["The remaining notes are on the crystal's structure and ground state.", "DFT often gives a metal weak moments that the real one lacks, so this one's may not be real."]}, "run_times": {"this_property": ["Our DFT code, r²SCAN single point with Bader charges (12 atoms, 600 k-points, spin-polarised): 23 s on 16 vCPUs (AMD EPYC)."]}}